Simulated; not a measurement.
{"formula": "SnGeO4", "space_group": "Cmmm", "property": "Raman spectrum", "method": {"name": "harmonic modes at Γ, from force constants, Born charges and Raman tensors by perturbation theory in r²SCAN, with Placzek's formula for a powder's areas at 532 nm and 300 K, off resonance", "program": "The DFT code, with our own scripts for the modes, their symmetries and their areas", "known_error": "In our tests on 40 insulators, half of 110 measured Raman lines were met within 1.4%, and nine in ten within 7%; the line of largest area was the one that is measured strongest in 8 of 10 crystals (whose spectra we took from memory), and no efficiency was set against a measured one."}, "notes": ["Strongest means of largest area. Widths aren't calculated, and a narrow line may stand taller.", "Only a few kinds of bond are examined in naming a mode's motion, so it may also stretch others.", "The values leave out spin–orbit coupling.", "The remaining notes are on the crystal's structure and ground state.", "The gap of an oxide of Zn, Cd, In or tetravalent Sn in r²SCAN is often half the real one."], "caution": "Some of these results are doubtful; see the notes after them.", "values": {"lines_allowed_by_symmetry": 6, "strongest_line_cm-1": 655, "strongest_line_percent_of_area": 61, "strongest_line_efficiency_1e-9_per_cm_per_sr": 54, "total_efficiency_1e-9_per_cm_per_sr": 90, "lines": [{"frequency_cm-1": 133, "symmetry": "B1g", "area_percent_of_strongest": 7, "kinetic_energy_and_motion": "O 100%"}, {"frequency_cm-1": 402, "symmetry": "B3g", "area_percent_of_strongest": "<1", "kinetic_energy_and_motion": "O 100%; stretches Ge–O"}, {"frequency_cm-1": 423, "symmetry": "B1g", "area_percent_of_strongest": 2, "kinetic_energy_and_motion": "O 100%"}, {"frequency_cm-1": 541, "symmetry": "B2g", "area_percent_of_strongest": 2, "kinetic_energy_and_motion": "O 100%"}, {"frequency_cm-1": 655, "symmetry": "Ag", "area_percent_of_strongest": 100, "kinetic_energy_and_motion": "O 100%; stretches Ge–O"}, {"frequency_cm-1": 808, "symmetry": "Ag", "area_percent_of_strongest": 54, "kinetic_energy_and_motion": "O 100%; stretches Ge–O"}], "optical_modes_by_where_symmetry_allows_them": {"Raman": "2Ag + 2B1g + B2g + B3g", "infrared": "3B1u + 3B2u + 3B3u"}, "mean_electronic_permittivity": 4.14}, "structure": {"cell": {"a": 6.428, "b": 6.544, "c": 3.043}, "sites": [["Sn", "2a", 0, 0, 0], ["Ge", "2c", 0.5, 0, 0.5], ["O", "4h", 0.2084, 0, 0.5], ["O", "4i", 0, 0.3166, 0]], "relaxed_in": "r²SCAN", "starting_structure": "a calculated one from the Open Quantum Materials Database"}, "ground_state": {"method": "r²SCAN", "program": "dft", "energy_above_hull_meV_per_atom": 51, "magnetic_order": "none"}, "notes_on_the_results": {"notes": ["In the vibration at 655 cm⁻¹, with the largest move of an atom taken as 0.1 Å, the first-order changes of length include −0.06 to +0.10 Å for Ge–O (1.87 to 1.94 Å long, and changing most at 1.87) and −0.07 to +0.09 Å for Sn–O (2.03 to 2.07 Å long, and changing most at 2.07).", "For the three strongest lines, the sites with at least 15% of the kinetic energy are: O1 (53%) and O2 (47%) in the Ag line at 655 cm⁻¹; O2 (53%) and O1 (47%) in the Ag line at 808 cm⁻¹; O1 (58%) and O2 (42%) in the B1g line at 133 cm⁻¹. An element's sites are numbered in the structure's order.", "With a least direct gap of only 1.83 eV in r²SCAN, the Raman strengths are rough, and in our test a gap of 1.2 eV gave ZnO the wrong strongest line. They grow fast as a gap narrows, so any error in the gap shows in them, and a laser of 2.33 eV that is near the real gap, or above it, gives other strengths, by resonance.", "A separate calculation of its harmonic spectrum, by frozen waves, found no imaginary mode at its own wavevectors.", "The remaining notes are on the crystal's structure and ground state.", "The crystal's relaxation began in space group P2/m with 6 atoms in the primitive cell, and ended within 0.03 Å of the higher symmetry of space group Cmmm."]}, "run_times": {"this_property": ["r²SCAN DFPT Γ-point phonons, permittivity and Born charges with their ground state (6 atoms, 216 k-points, further k-points of its own for the field's response): 22 s on 16 vCPUs (AMD EPYC).", "r²SCAN DFPT Raman tensors and χ⁽²⁾ with their ground state (6 atoms, 200 k-points, 768-point k-mesh for the density and further k-points of its own for the field's response): 84 s on 16 vCPUs (AMD EPYC).", "Together these used 28 vCPU-minutes."]}}